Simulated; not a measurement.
{"formula": "Ca7CuPt2O12", "space_group": "C2", "property": "piezoelectric response", "method": {"name": "r²SCAN, from the Berry phases and stresses of strained cells, the Born charges and the vibrations at Γ, at 0 K, with those charges from Berry phases, and with the electronic permittivity in HSE06, in its magnetic order", "program": "dft", "known_error": "In our tests of r²SCAN on three crystals like wurtzite, d₃₃ was 2 to 20% from the measured one, and a soft crystal's coefficients, or those whose electrons' and atoms' parts largely cancel, can be much further off; none of those tests was on a magnet."}, "notes": ["Perturbation theory here doesn't take r²SCAN with spin, so the electronic permittivity, on which k² and g rest in part, is HSE06's. In our tests HSE06's electronic permittivity was 5% below the measured one in MnO, and 7 to 25% below PBEsol+U's in four oxides.", "The coefficients are the independent ones of one domain, in Voigt's notation, with x along a and y in the plane of a and b. e is for a held strain, and d for a free crystal. Both change sign in the inverted crystal.", "The values leave out spin–orbit coupling.", "The remaining notes are on the crystal's structure and ground state.", "r²SCAN binds monovalent Cu in oxides too weakly against divalent Cu and the metal, by about 0.1 eV for each Cu atom in our test against measurement. So it makes Cu₂O unstable against CuO and Cu, though the real one is stable.", "r²SCAN can choose the wrong magnetic order, or give one to a crystal that really has none."], "caution": "The crystal's structure or ground state is in some doubt; see the notes after the results.", "values": {"largest_longitudinal_e_C_per_m2": 0.49, "largest_longitudinal_d_pC_per_N": 3.1, "largest_shear_d_pC_per_N": 4.3, "size_of_hydrostatic_d_pC_per_N": 2.4, "largest_longitudinal_g_mV_m_per_N": 25.1, "largest_thickness_coupling_k2_percent": 1.0, "largest_shear_thickness_coupling_k2_percent": 1.0, "largest_clamped_film_e31f_C_per_m2": 0.15, "largest_harvesting_figure_GPa": 0.17, "e_C_per_m2": {"e14": -0.09, "e16": -0.22, "e21": -0.21, "e22": -0.45, "e23": -0.22, "e25": -0.12, "e34": -0.16, "e36": -0.08}, "d_pC_per_N": {"d14": -1.2, "d16": -3.3, "d21": 0.9, "d22": -3.1, "d23": -0.3, "d25": -2.4, "d34": -3.3, "d36": -0.7}, "elastic_constants_GPa": {"C11": 192, "C12": 97.9, "C13": 74.0, "C22": 170, "C23": 67.4, "C33": 226, "C44": 46.3, "C55": 65.9, "C66": 62.2, "C15": 27.4, "C25": -2.7, "C35": 9.2, "C46": 10.5}}, "structure": {"cell": {"a": 9.145, "b": 9.311, "c": 6.487, "beta": 91.1}, "sites": [["Ca", "2a", 0, 0, 0], ["Ca", "2a", 0, 0.3582, 0], ["Ca", "2b", 0, 0.2104, 0.5], ["Ca", "4c", 0.1808, 0.6836, 0.1341], ["Ca", "4c", 0.1867, 0.5415, 0.6322], ["Cu", "2b", 0, 0.8036, 0.5], ["Pt", "4c", 0.246, 0.8693, 0.75], ["O", "4c", 0.0641, 0.4741, 0.3034], ["O", "4c", 0.0557, 0.7645, 0.793], ["O", "4c", 0.1359, 0.0518, 0.6868], ["O", "4c", 0.1372, 0.1878, 0.1822], ["O", "4c", 0.2131, 0.8038, 0.456], ["O", "4c", 0.2375, 0.4274, 0.9505]], "relaxed_in": "r²SCAN", "starting_structure": "a measured one from the Crystallography Open Database"}, "ground_state": {"method": "r²SCAN", "program": "dft", "energy_above_hull_meV_per_atom": 15, "magnetic_order": "ferromagnetic", "kind_of_order_is_decided_in_this_method": false}, "notes_on_the_results": {"notes": ["The longitudinal e is largest in size along (x, y, z) = (0.44, 0.82, 0.37), at −0.49 C/m². Of that, +0.02 comes from the electrons with the atoms held, and −0.51 from the atoms' shifts.", "A plate's most nearly longitudinal thickness vibration has a coupling k² of up to 1.0%, with the plate's normal along (x, y, z) = (0.26, 0.91, 0.33). Along it, the static permittivity with the cell held is 14.0, and the stiffness against stretching is 182 GPa. A shear thickness vibration's k² is up to 1.0%, with the normal along (x, y, z) = (0.75, 0.00, 0.66). Its motion is along (x, y, z) = (0.00, 1.00, 0.00), with an e of 0.28 C/m² in size and a stiffness at zero field of 65.8 GPa. The static permittivity along that normal is 13.5.", "In a film that its substrate holds in the plane, the transverse coefficient e₃₁,f, which is the charge on its faces for a stretch in the plane, is up to 0.15 C/m² in size, with the film's normal along (x, y, z) = (0.44, 0.78, 0.45). With that normal, e₃₁,f is +0.15 C/m² for a stretch along (x, y, z) = (0.81, −0.12, −0.58), against +0.05 for one across that. Of the +0.15, −0.02 comes from the electrons with the atoms held, and +0.17 from the atoms' shifts, to which the vibration at 204 cm⁻¹ (71% Ca and 16% O, by kinetic energy) gives +0.10. The harvesting figure e₃₁,f²/ε is up to 0.17 GPa, with the normal along (x, y, z) = (0.45, 0.77, 0.46), where the film's relative permittivity is 14.0.", "In size, the largest longitudinal d is 3.1 pC/N, along (x, y, z) = (0.25, 0.91, 0.33). The largest voltage coefficient g of a plate with electrodes on its faces, which is d over the free crystal's permittivity, both along its normal, is 25.1 mV m/N, along (x, y, z) = (0.28, 0.88, 0.38). The largest shear coefficient of any cut is 4.3 pC/N in size, with the field along (x, y, z) = (0.72, 0.00, 0.70), and the shear in a plane that contains the field. The hydrostatic coefficient, which is the polarisation that an equal pressure on all sides gives, is 2.4 pC/N in size. For a field along the polar axis, in whichever sense gives the larger result, the least of the three principal strain coefficients is −1.7 pC/N.", "For comparison, the crystal was relaxed again and calculated wholly in PBEsol, with a U of 7 eV on Cu. Its volume there is 1.5% smaller. Its gap on the k-mesh is then 0.77 eV. That gives a largest longitudinal e of 0.57 C/m² and d of 4.3 pC/N. That relaxation, and any run in PBEsol with phonons or Berry phases, count in this record's times, but not in its values.", "The remaining notes are on the crystal's structure and ground state.", "The magnetic order is undecided, since the lowest states are too close to rank with confidence.", "The gap depends on the order: in r²SCAN and on the same k-points, another state, with opposed spins and no net moment, has a gap that is 0.10 eV wider.", "Without a U, the gap in r²SCAN of a compound with moments on an open d shell can be several times too narrow."]}, "run_times": {"this_property": ["r²SCAN finite-difference Γ-point phonons with their ground state (22 atoms, 96 k-points, spin-polarised): 39 min on 16 vCPUs (AMD EPYC).", "r²SCAN single point with Berry-phase polarisation, 76 runs (22 atoms, spin-polarised): from 98 s (5×5×5 k-mesh) to 7.1 min (6×6×6 k-mesh) on 16 vCPUs, summing to 5.3 h.", "HSE06 single point (22 atoms, 32 k-points, spin-polarised): 93 s on 16 vCPUs (AMD EPYC).", "HSE06 DFPT permittivity and Born charges with their ground state (22 atoms, 32 k-points, spin-polarised): 24 min on 32 vCPUs (AMD EPYC).", "PBEsol+U single point, 4 runs (22 atoms, spin-polarised): from 15 s (16 k-points, light settings) to 31 s (32 k-points) on 4 vCPUs (AMD EPYC), summing to 91 s.", "PBEsol+U single point (22 atoms, 128 k-points, spin-polarised): 52 s on 16 vCPUs (AMD EPYC).", "PBEsol+U search for the lowest filling of the orbitals, 2 runs (22 atoms, 12 k-points, spin-polarised, light settings): 15 to 18 s each on 4 vCPUs (AMD EPYC).", "PBEsol+U relaxation (22 atoms, 80 k-points, spin-polarised, 5 steps): 43 s on 16 vCPUs (AMD EPYC).", "PBEsol+U single point with band energies, 2 runs (22 atoms, 128 k-points, spin-polarised): 36 s (bands at 13 k-points) and 1.9 min (bands at 140 k-points) on 16 vCPUs (AMD EPYC).", "PBEsol+U DFPT Γ-point phonons, permittivity and Born charges with their ground state (22 atoms, 128 k-points, 128-point k-mesh for the field's response in a reduced basis, spin-polarised): 1.7 h on 16 vCPUs (AMD EPYC).", "PBEsol+U single point with Berry-phase polarisation, 9 runs (22 atoms, 7×7×7 k-mesh, spin-polarised): 50 s to 2.1 min each on 16 vCPUs (AMD EPYC), summing to 12 min.", "Together these used 141 vCPU-hours."]}}